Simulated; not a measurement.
{"formula": "CdCr2S4", "space_group": "Fd-3m", "property": "relaxed structure and ground state", "method": {"name": "rev-vdW-DF2", "program": "VASP 6.6.1", "in_general": "The crystal is relaxed with density functional theory in VASP, a plane-wave PAW code, using rev-vdW-DF2, a nonlocal van der Waals functional, with spin. DFT starts from a learned potential's guess (PET-MAD or PET-OMat) where that lies near the starting structure, and from the starting structure too where the guess goes far. A few collinear magnetic orders are tried wherever a moment survives, and the relaxation keeps the starting symmetry unless such an order lowers it. All this is at 0 K, for perfectly ordered crystals, without zero-point energy, spin–orbit coupling or a Hubbard U. VASP gives the energies, forces and stresses, and our own optimiser moves the atoms and the cell, with the stress corrected for the finite cutoff.", "caveats": ["This functional's exchange is a GGA's, which makes a magnetic insulator's gap far too narrow, or closes it. In our test rev-vdW-DF2 gave NiCl₂ 1.0 eV, where HSE06 gave 4.2."]}, "notes": ["This functional's exchange is a GGA's, which makes a magnetic insulator's gap far too narrow, or closes it. In our test rev-vdW-DF2 gave NiCl₂ 1.0 eV, where HSE06 gave 4.2."], "values": {"volume_Å3_per_atom": 19.21, "density_g_per_cm3": 4.26, "formation_energy_eV_per_atom": -0.751, "band_gap_eV": 0.37, "least_direct_gap_eV": 0.73, "magnetic_order": "ferromagnetic", "net_spin_moment_μB_per_formula_unit": 6.0, "largest_atomic_spin_moment_μB": 2.71}, "structure": {"origin_choice": 2, "cell": {"a": 10.246}, "sites": [["Cd", "8a", 0.125, 0.125, 0.125], ["Cr", "16d", 0.5, 0.5, 0.5], ["S", "32e", 0.2657, 0.2657, 0.2657]], "relaxed_in": "rev-vdW-DF2", "starting_structure": "a measured one from the Crystallography Open Database", "before_relaxation": {"space_group": "Fd-3m", "origin_choice": 2, "cell": {"a": 10.217}, "sites": [["Cd", "8a", 0.125, 0.125, 0.125], ["Cr", "16d", 0.5, 0.5, 0.5], ["S", "32e", 0.2643, 0.2643, 0.2643]]}}, "measured": ["Measured at an unlisted temperature: a = 10.217 Å (Physik (Berlin) 180, 244, 1992; COD 1541138). The relaxed volume is 0.8% larger. In the measured cell, the relaxed fractional coordinates put every atom within 0.03 Å of its measured place."], "notes_on_the_results": {"notes": ["Relaxed CdCr₂S₄: space group Fd-3m, 14 atoms in the primitive cell, 19.21 Å³ per atom, 4.26 g/cm³", "Neighbours: Cd has 4 S at 2.50 Å [CdS₄ tetrahedron]. Cr has 6 S at 2.41 Å [CrS₆ octahedron, angles 82 to 98°]. S has 3 Cr at 2.41 Å and 1 Cd at 2.50 Å. The shortest Cr–Cr distance is 3.62 Å.", "Formation energy: −0.751 eV per atom, from hcp Cd (space group P6_3/mmc), antiferromagnetic bcc Cr (space group Im-3m) and orthorhombic S₈ (space group Fddd).", "Magnetism: ferromagnetic, with a net moment of 6.00 μB per formula unit (μ₀M = 0.520 T). The moments within atomic spheres, whose radii are about 0.4 of each atom's shortest bond and so grow with it, are Cr 2.71, S −0.05 μB.", "This is the lowest state found from six collinear starts. On the structure relaxed from parallel spins, rougher runs with fewer k-points give the states these energies in meV per Cr, by the share of Cr–Cr pairs that are opposed: parallel, 0; 1/4 at 3.62 Å and half at 6.27 Å, +7.6; 1/3 at 3.62 Å and 2/3 at 6.27 Å, +9.3; 2/3 at 3.62 Å and 1/3 at 6.27 Å, +34. With each relaxed and with the full k-points, the best other state lies 6.1 meV per Cr higher. The gap depends on that small lead: on the k-points of the final runs in rev-vdW-DF2, the opposed order at +6.1 meV per Cr has a gap about 0.7 eV wider than this one's. The list leaves out further states, from +46 up.", "Band gap (rev-vdW-DF2): 0.37 eV, from the top of the valence bands at a point near k = (0.61, 0.61, 0) in the majority spin to the bottom of the conduction bands at Γ in the other. The least direct gap within one spin is 0.73 eV, at Γ. Here k is in the reciprocal axes of the conventional cell."]}, "run_times": {"this_calculation": ["VASP, rev-vdW-DF2 single point, 6 runs (14 atoms): from 27 s (3×3×3 k-mesh, light settings) to 97 s (4×4×4 k-mesh, spin-polarised) on 16 vCPUs, summing to 5.7 min.", "VASP, rev-vdW-DF2 single point, 4 runs (28 atoms, 32 k-points, spin-polarised): from 2.9 min to 5.3 min (both of those: light settings) on 32 vCPUs, summing to 17 min.", "The learned potential PET-OMat, finite-difference Hessian to precondition DFT's relaxation, 2 runs: 9 s (14 atoms) and 13 s (28 atoms) on 4 vCPUs.", "VASP, rev-vdW-DF2 relaxation (14 atoms, 4×4×4 k-mesh, spin-polarised, 3 steps): 3.5 min on 16 vCPUs (AMD EPYC).", "VASP, rev-vdW-DF2 relaxation (28 atoms, 16 k-points, spin-polarised, 4 steps): 9.3 min on 32 vCPUs (AMD EPYC).", "VASP, rev-vdW-DF2 single point with band energies (14 atoms, 4×4×4 k-mesh, bands at 43 k-points, spin-polarised): 5.9 min on 16 vCPUs (AMD EPYC).", "Together these used 18 vCPU-hours."]}}